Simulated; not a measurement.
{"formula": "Sr2DyNbO6", "space_group": "P2_1/c", "property": "point defect", "of": {"defect": "N on O's site", "site": ["O", "4e", 0.351, 0.2253, 0.0453]}, "method": {"name": "r²SCAN supercell at one k-point, searched from several starting structures in PBEsol, corrected for its size, and set against HSE06's band edges", "program": "VASP 6.6.1, with our DFT code for the band edges and the permittivity, and pydefect 0.10.1 for the correction", "known_error": "Twenty-four acceptors' levels were 0.26 eV from measured ones on average, and mostly too deep; formation energies were 0.5 eV off for Schottky and Frenkel pairs, nearly all in halides, and a like calculation of neutral oxygen vacancies was 0.8 eV off."}, "notes": ["Aligned by the mean electrostatic potential, HSE06's valence-band top lies 0.75 eV below r²SCAN's, and its conduction-band bottom 0.32 eV above r²SCAN's, whose gap is 3.80 eV with the supercell's settings. The 4f electrons of Dy are held in the core, so any band edge, level or trapping that they would bring is left out. Unless it is said below, a deep level stays put while those edges move, so its depth changes by that edge's shift.", "The remaining notes are on the crystal's structure and ground state.", "Dy is calculated as trivalent, with its 4f electrons held in the core, so their moment and levels are left out. Its PAW file is pslibrary's, regenerated with an added f projector that was set by agreement with VASP.", "The gap in r²SCAN is usually too narrow, but the 4f levels that are left out, above all Pr's and Tb's, can really lie inside a wide gap, and make the real one narrower still."], "caution": "Some of these results are doubtful; see the notes after them.", "structure": {"cell": {"a": 5.806, "b": 5.887, "c": 10.067, "beta": 125.01}, "sites": [["Sr", "4e", 0.2583, 0.0375, 0.7496], ["Dy", "2a", 0, 0, 0], ["Nb", "2d", 0.5, 0, 0.5], ["O", "4e", 0.1837, 0.0243, 0.2654], ["O", "4e", 0.2676, 0.6968, 0.0416], ["O", "4e", 0.351, 0.2253, 0.0453]], "relaxed_in": "r²SCAN", "starting_structure": "a calculated one from the Open Quantum Materials Database"}, "values": {"host_band_gap_eV": 4.87, "stable_charges": null, "transition_levels": [{"charges": "+3/+2", "above_valence_band_eV": 1.27, "below_conduction_band_eV": 3.6}, {"charges": "+2/+1", "above_valence_band_eV": null, "below_conduction_band_eV": null}, {"charges": "+1/0", "above_valence_band_eV": null, "below_conduction_band_eV": null}, {"charges": "0/-1", "above_valence_band_eV": 2.0, "below_conduction_band_eV": 2.88}], "formation_energy_with_fermi_level_at_valence_band_top_eV": {"+3": -2.94, "+2": -1.67, "+1": null, "0": 2.25, "-1": 4.24}, "formation_energy_with_fermi_level_in_mid_gap_eV": 1.81, "growth_for_these_energies": {"favours_the_defect": "most", "chemical_potentials_from_elements_at_0_K_eV": {"N": -1.03, "O": -4.22}, "in_equilibrium_with": ["N₂ gas at 1000 K and 1 bar", "solid NbN from the Materials Project", "solid SrDy₂O₄ from the Materials Project", "solid Sr₂NbO₃N from OQMD"]}, "unpaired_electrons": {"+3": null, "+2": 1, "+1": 0, "0": 1, "-1": 0}, "capture_of_a_carrier": {"charge_before": 0, "captures": "electron", "zero_phonon_line_eV": 2.88, "relaxation_energy_eV": 1.34, "mean_phonon_energy_meV": 51, "huang_rhys_factor": 26.5, "classical_barrier_to_nonradiative_capture_eV": 0.44, "emission_peak_if_radiative_eV": 1.53, "emission_width_at_300_K_eV": 0.71}}, "ground_state": {"method": "r²SCAN", "program": "our DFT code", "energy_above_hull_meV_per_atom": 0, "magnetic_order_without_4f_moments": "none"}, "notes_on_the_results": {"notes": ["Charges from +3 to −1 were calculated, in a supercell of 80 atoms whose images lie 11.6 Å apart. There, at one mean-value k-point, away from Γ, VASP relaxed 22 defect structures with PBEsol, and then, with r²SCAN, the best at each charge that the defect held. A relaxation stops, often at its first step in the second functional, once it is predicted to gain under 4 meV more in the first or 8 meV in the second, and that gain is counted. One that runs out of steps may have up to 50 meV left. The size correction (after Kumagai and Oba) uses a static permittivity of 29 to 35 by axis. Of three sites it is on the one that is lowest at a charge of −1, by 0.01 and 0.06 eV in PBEsol. Its other charges were started only there, and on another site its levels may differ.", "At a charge of −1, it has 1 Nb at 1.88 Å, 1 Dy at 2.26 Å and 1 Sr at 2.55 Å, where O had 1 Nb at 2.01 Å, 1 Dy at 2.25 Å and 1 Sr at 2.54 Å. At a charge of 0, with one unpaired electron and 67% of the atoms' spin on one N, it has 1 Nb at 2.05 Å, 1 Dy at 2.33 Å and 2 Sr at 2.60 to 2.78 Å, where O had 1 Nb at 2.01 Å, 1 Dy at 2.25 Å and 2 Sr at 2.54 to 2.78 Å. At a charge of +2, with one unpaired electron and 60% of the atoms' spin on one N, it has 1 O at 1.38 Å and 1 Nb at 2.11 Å, where O had 1 Nb at 2.01 Å, 1 Dy at 2.25 Å and 1 Sr at 2.54 Å (of which 1 Sr is now 3.63 Å away and 1 Dy is now 2.53 Å away), and lies 1.1 Å off the site. At a charge of +3, it has 2 O at 1.45 to 1.50 Å and 1 Nb at 2.07 Å, where O had 1 Nb at 2.01 Å, 1 Dy at 2.25 Å and 1 Sr at 2.54 Å (of which 1 Sr is now 3.97 Å away and 1 Dy is now 2.72 Å away), and lies 1.3 Å off the site.", "At a charge of 0 the defect can capture an electron from the conduction-band bottom, which frees 2.88 eV. The atoms then move, by 3.1 amu^½ Å in mass-weighted distance, and give 1.34 eV to phonons, so the emission peaks at 1.53 eV. Of that relaxation, 0.37 eV is the correction for the cell's size, mostly for the ions' polarisation beyond it. The motion and its forces are only those within the cell. By the forces that set off that motion, the phonons' mean energy is 51 meV, and so the Huang–Rhys factor is 26. That makes the band 0.61 eV wide at half its height in the cold, and 0.71 eV at 300 K. The two states' parabolas cross 0.44 eV up, which is the classical barrier to capture without light. Any error in HSE06's gap passes into these energies. Stiff modes rule the phonons' mean energy, so the Huang–Rhys factor is a lower bound. The electron is taken from its band's edge, though by this method it first traps itself in this crystal, by 0.33 eV, which would lower the zero-phonon line by as much. In our tests in GaN, this method's emission peaks were 0.15 to 0.9 eV too low.", "The spin isn't settled, since with two unpaired electrons the charge of +3 lies only about 0.01 eV higher than with none.", "The closed shell at a charge of +1 came out unstable beside a stable open one, from whose structure it wasn't started. So a lower form or spin of it may have been missed, and its energy and levels aren't settled.", "These numbers aren't settled, and are only for information. The charges that came out stable are +3, +2, 0 and −1. With the Fermi level at the valence-band top, the formation energy came out at 0.42 eV at a charge of +1. Counted from the valence-band top, the runs put the level (+2/0) at 1.96 eV.", "N₂ and O₂ are taken as no richer than at 1000 K and 1 bar, and all else is at 0 K. With the Fermi level less than 0.98 eV above the valence-band top, or less than 0.63 eV below the conduction-band bottom, its energy is below zero, so it would form until it had pushed the Fermi level back.", "Its structure at a charge of +1 isn't described here, and may differ by bonds that are broken or made. Each charge's spin was chosen at a k-point that splits degenerate levels, and in PBEsol unless another came close there, so a higher one may be the true one. Only the nearest neighbours are listed, so longer bonds may be left out. In such a compound of Nb, HSE06's gap may be too wide as well as too narrow, and the levels' depths err with it. The edges' error also passes into the formation energies of charged states, and of those with a shallow or localised carrier."]}, "run_times": {"this_property": ["Our DFT code, r²SCAN single point (20 atoms, 36 k-points): 15 s on 4 vCPUs (AMD EPYC).", "Our DFT code, HSE06 single point with band energies (20 atoms, 24 k-points, bands at 5 k-points): 1.9 min on 16 vCPUs (AMD EPYC).", "Our DFT code, r²SCAN single point with band energies (20 atoms, 64 k-points, bands at 4 k-points): 21 s on 4 vCPUs (AMD EPYC).", "Our DFT code, r²SCAN DFPT Γ-point phonons, permittivity and Born charges with their ground state (20 atoms, 36 k-points, 144-point k-mesh for the field's response in a reduced basis): 8.5 min on 16 vCPUs (AMD EPYC).", "pydefect, finite-size charge corrections, 26 runs: 2 to 4 s each on 4 vCPUs, summing to 67 s.", "Its runs, timed or not, include those on the perfect crystal, and any on an element, but not those behind its hull of competing phases."]}}